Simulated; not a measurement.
{"formula": "C20H16O2", "space_group": "P-1", "property": "spin–orbit splittings at the band edges", "method": {"name": "r²SCAN with spin–orbit coupling", "program": "dft", "known_error": "In our tests on 11 semiconductors with no atom heavier than tellurium, r²SCAN's split-off energies were typically 5% under the measured ones (in Carrier and Wei, arXiv:cond-mat/0403409), while its gaps are usually too narrow, and its spin splittings have had only one test against measurement (Sakano et al., arXiv:1205.3005)."}, "notes": ["The bands, and so the gap, were made self-consistent with spin–orbit coupling, with no atom moved.", "The crystal has an inversion, which with time reversal keeps every level twofold, so no band's spins are split.", "Coordinates of k are in the reciprocal axes of the conventional cell.", "The remaining notes are on the crystal's structure and ground state.", "In a crystal of molecules, the gap in r²SCAN+rVV10 was typically 35 to 45% narrower than by G₀W₀ in our tests."], "values": {"r²SCAN_gap_without_the_coupling_eV": 2.14, "r²SCAN_gap_with_the_coupling_eV": 2.14, "valence_top_at": "near k = (0.42, −0.58, 0.08)", "conduction_bottom_at": "zone-boundary point k = (0.5, −0.5, 0)", "valence_spin_splitting_meV": 0, "valence_spin_splitting_coefficient_α_eV_Å": 0, "conduction_spin_splitting_meV": 0, "conduction_spin_splitting_coefficient_α_eV_Å": 0}, "structure": {"cell": {"a": 5.479, "b": 9.168, "c": 14.101, "alpha": 91.66, "beta": 97.54, "gamma": 105.3}, "sites": [["C", "2i", 0.0174, 0.096, 0.34], ["C", "2i", 0.0245, 0.8916, 0.2145], ["C", "2i", 0.0773, 0.9475, 0.32], ["C", "2i", 0.0815, 0.2135, 0.979], ["C", "2i", 0.0773, 0.3171, 0.6108], ["C", "2i", 0.1111, 0.2363, 0.3106], ["C", "2i", 0.0993, 0.1606, 0.6231], ["C", "2i", 0.1199, 0.7563, 0.0807], ["C", "2i", 0.1727, 0.8084, 0.1768], ["C", "2i", 0.1772, 0.0789, 0.8458], ["C", "2i", 0.1908, 0.9314, 0.5999], ["C", "2i", 0.2292, 0.1299, 0.9419], ["C", "2i", 0.2545, 0.0939, 0.5819], ["C", "2i", 0.2722, 0.4218, 0.5618], ["C", "2i", 0.305, 0.294, 0.2506], ["C", "2i", 0.341, 0.4448, 0.2251], ["C", "2i", 0.3274, 0.5775, 0.866], ["C", "2i", 0.3605, 0.7266, 0.8416], ["C", "2i", 0.4596, 0.2098, 0.2165], ["C", "2i", 0.5235, 0.5084, 0.1679], ["H", "2i", 0.0201, 0.3203, 0.3349], ["H", "2i", 0.1237, 0.2541, 0.0539], ["H", "2i", 0.2369, 0.6915, 0.0525], ["H", "2i", 0.2248, 0.5112, 0.2521], ["H", "2i", 0.2755, 0.952, 0.3482], ["H", "2i", 0.1843, 0.5272, 0.9104], ["H", "2i", 0.2272, 0.3896, 0.4848], ["H", "2i", 0.2641, 0.5385, 0.573], ["H", "2i", 0.2953, 0.0157, 0.817], ["H", "2i", 0.2427, 0.7929, 0.8674], ["H", "2i", 0.3284, 0.7837, 0.2235], ["H", "2i", 0.3851, 0.1045, 0.988], ["H", "2i", 0.3985, 0.145, 0.5379], ["H", "2i", 0.4398, 0.0949, 0.2364], ["H", "2i", 0.4644, 0.4112, 0.585], ["H", "2i", 0.4469, 0.3748, 0.8501], ["O", "2i", 0.1036, 0.6467, 0.363], ["O", "2i", 0.2902, 0.8375, 0.5696]], "relaxed_in": "r²SCAN+rVV10", "starting_structure": "a measured one from the Crystallography Open Database"}, "ground_state": {"method": "r²SCAN+rVV10", "program": "dft", "energy_above_hull_meV_per_atom": 198, "magnetic_order": "none"}, "notes_on_the_results": {"notes": ["Without the coupling, neither edge is a threefold level that lies clear of the other bands, so no split-off energy is given.", "The remaining notes are on the crystal's structure and ground state.", "Its volume ends 9% smaller than in the measured structure from which it began. The calculation leaves out thermal and zero-point expansion."]}, "run_times": {"this_property": ["r²SCAN single point, 2 runs (76 atoms): 13 s (18 k-points) and 41 s (64 k-points) on 16 vCPUs (Intel Xeon).", "r²SCAN single point with band energies, 2 runs (76 atoms, 18 k-points): 30 s (bands at 38 k-points) and 33 s (bands at 70 k-points) on 16 vCPUs (Intel Xeon).", "r²SCAN+SOC single point with band energies (76 atoms, 18 k-points, with a search for the band edges over many further k-points): 44 s on 16 vCPUs (Intel Xeon).", "Together these used 43 vCPU-minutes."]}}